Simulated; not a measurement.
{"formula": "La2Ir4Ga3Sb", "space_group": "P-4m2", "property": "relaxed structure and formation energy", "method": {"name": "r²SCAN", "program": "our DFT code", "known_error": "On alloys and other crystals with few anions or none in our tests, it missed measured formation enthalpies by 0.05 eV per atom and volumes by 1.5% on average. Its competing phases and elements may have used any of our builds. Put on one zero, their energies agreed within 0.13 meV per atom in nine of ten, but about one magnetic run in fifty ended in another state."}, "notes": ["A learned potential took the relaxation's first steps, and DFT finished it. No distortion of lower symmetry was looked for, except any that an order of spins or orbitals brings, so the crystal may be unstable against one.", "The values with spin–orbit coupling rest on a further run, with no atom moved. All the others leave it out. In our tests on six compounds, our DFT code and VASP differed by 0.01 eV per atom on average in the coupling's effect on the formation energy.", "The hull is built from a list of measured and predicted phases of these elements, in the same method. Most of those were relaxed by a learned potential and then loosely by DFT, which in a few left the potential's cell as it was.", "In our tests the cohesive energies of 22 transition metals missed by 0.4 eV per atom on average, and a compound carries its elements' errors in proportion.", "The states at the Fermi level are averaged over about 0.1 eV.", "A label such as Ir1 counts that element's sites, in the structure's order.", "Our list of phases has no other structure of this formula, so none was compared."], "values": {"formation_energy_eV_per_atom": -0.802, "energy_above_hull_meV_per_atom": 44, "cohesive_energy_eV_per_atom": 5.54, "band_gap_eV": 0.0, "states_at_fermi_level_per_eV_per_atom": 0.43, "unenhanced_sommerfeld_coefficient_mJ_per_K2_per_mol_of_atoms": 1.02, "density_g_per_cm3": 11.64, "volume_Å3_per_atom": 19.66, "magnetic_order": "none", "formation_energy_with_spin_orbit_eV_per_atom": -0.786, "band_gap_with_spin_orbit_eV": 0.0, "states_at_fermi_level_with_spin_orbit_per_eV_per_atom": 0.44, "dimensions_of_bonding": 3, "is_polar": false, "nearest_neighbours_Å": {"Ir–Ga": 2.48, "Ir–Sb": 2.59, "La–Ir": 3.24}, "neighbours": {"La": "8 Ir (4 at 3.24 and 4 at 3.39 Å), 6 Ga (4 at 3.32 and 2 at 3.47 Å) and 2 Sb at 3.47 Å", "Ir1 and Ir2": "4 Ga at 2.52 Å, 4 Ir at 3.12 Å and 4 La at 3.24 Å", "Ir3": "3 Ga (1 at 2.48 and 2 at 2.59 Å), 2 Sb at 2.59 Å and 4 La at 3.39 Å", "Ga1": "4 Ir at 2.59 Å, 4 Sb at 3.12 Å and 4 La at 3.47 Å [distorted cuboctahedron]", "Ga2": "5 Ir (1 at 2.48 and 4 at 2.52 Å) and 4 La at 3.32 Å", "Sb": "4 Ir at 2.59 Å, 4 Ga at 3.12 Å and 4 La at 3.47 Å"}, "shortest_distances_of_other_pairs_Å": {"Ga–Ga": 3.97}, "lowest_mixture_of_other_formulas": [{"formula": "LaIr3Ga2", "space_group": "P6/mmm", "share_of_atoms": 0.704, "formation_energy_eV_per_atom": -0.749, "structure_is_by_analogy": true}, {"formula": "LaSb", "space_group": "Fm-3m", "share_of_atoms": 0.165, "formation_energy_eV_per_atom": -1.534, "structure_is_from": "the Materials Project"}, {"formula": "Ir3Ga5", "space_group": "P-4n2", "share_of_atoms": 0.104, "formation_energy_eV_per_atom": -0.517, "structure_is_from": "the Materials Project"}, {"formula": "IrSb2", "space_group": "P2_1/c", "share_of_atoms": 0.026, "formation_energy_eV_per_atom": -0.434, "structure_is_from": "the Materials Project"}], "energy_above_that_mixture_meV_per_atom": 44}, "structure": {"cell": {"a": 4.407, "c": 10.12}, "sites": [["La", "2g", 0, 0.5, 0.2352], ["Ir", "1a", 0, 0, 0], ["Ir", "1b", 0.5, 0.5, 0], ["Ir", "2g", 0, 0.5, 0.6338], ["Ga", "1c", 0.5, 0.5, 0.5], ["Ga", "2g", 0, 0.5, 0.8786], ["Sb", "1d", 0, 0, 0.5]], "relaxed_in": "r²SCAN", "before_relaxation": {"source": "a calculated one from the Alexandria database", "space_group": "P-4m2", "cell": {"a": 4.435, "c": 10.189}, "sites": [["La", "2g", 0, 0.5, 0.2351], ["Ir", "1a", 0, 0, 0], ["Ir", "1b", 0.5, 0.5, 0], ["Ir", "2g", 0, 0.5, 0.6338], ["Ga", "1c", 0.5, 0.5, 0.5], ["Ga", "2g", 0, 0.5, 0.878], ["Sb", "1d", 0, 0, 0.5]]}}, "notes_on_the_results": {"notes": ["The formation energy is relative to double hcp La, fcc Ir, α-Ga and rhombohedral Sb.", "No lower state came from starting with parallel or opposed spins."]}, "run_times": {"relaxation_and_ground_state": ["The learned potential PET-MAD, first guess at the structure, which DFT may not use (10 atoms): 10 s on 4 vCPUs (Intel Xeon).", "Our DFT code, r²SCAN single point, 8 runs (10 atoms): from 14 s (192 k-points, light settings) to 37 s (192 k-points, spin-polarised, light settings) on 4 vCPUs (AMD EPYC), summing to 3.2 min.", "Our DFT code, r²SCAN single point, 4 runs (20 atoms, spin-polarised, light settings): from 18 s to 37 s (both of those: 96 k-points) on 16 vCPUs (AMD EPYC), summing to 97 s.", "Our DFT code, r²SCAN relaxation (10 atoms, 196 k-points, 5 steps): 31 s on 4 vCPUs (AMD EPYC).", "Our DFT code, r²SCAN single point with band energies (10 atoms, 256 k-points, bands at 115 k-points): 19 s on 16 vCPUs (AMD EPYC).", "Our DFT code, r²SCAN single point with density of states (10 atoms, 147 k-points, 1,176-point k-mesh for the density of states): 18 s on 16 vCPUs (AMD EPYC).", "Our DFT code, r²SCAN+SOC single point with density of states (10 atoms, 147 k-points, 1,176-point k-mesh for the density of states): 48 s on 16 vCPUs (AMD EPYC).", "Together these used 64 vCPU-minutes."]}}